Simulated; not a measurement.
{"material": "amorphous Si₆₁Y₃₉ oxynitride with 27% N", "nominal_atomic_percent": {"N": 16.58, "O": 44.82, "Si": 23.55, "Y": 15.06}, "how_its_cells_were_made": "The learned potential PET-MAD-S 1.6 cooled 6 melts of about 101 atoms (starting temperature 3900 to 4400 K) at 85 to 97 K/ps, with its pressure corrected to DFT's, to 45% of their starting temperature, and then to 300 K in a few ps. VASP, in r²SCAN+rVV10 without spin, then relaxed each glass's atoms and volume at 0 K. Springs kept the hot anions from pairing. So fast a quench leaves more disorder than a real glass has, and the composition may really crystallise or unmix.", "cells": 6, "density": {"method": "The volume that VASP's r²SCAN+rVV10 gave after the learned potential's quench.", "known_error": "It was 4% from the measured density (root mean square) in 45 oxide glasses and dense films.", "g_per_cm3": 3.77}, "thermal_conductivity": {"method": "Calculated by the harmonic theory of Allen and Feldman, in r²SCAN+rVV10 without spin, by our plane-wave PAW DFT code. That relaxed each cell's atoms again at its volume, to 0.003 eV/Å, and found its force constants by perturbation theory, at 500 eV and Γ. They were interpolated to 4×4×4 wavevectors, with the long-ranged forces of the Born charges. A mode's diffusivity sums its couplings to the others by the heat flux, and we gave that sum's delta function a Gaussian's standard deviation of 1.4 meV, which is four spacings of the lower half of the modes. The modes have Bose–Einstein statistics, and the structure is frozen at every temperature. Anharmonicity, the long free paths of sound waves, any electrons' heat and a film's interfaces are left out.", "known_error": "It usually reads low, and it failed its check on films. For about 55 bulk oxide glasses at room temperature, it gave a median 0.8 of the measured value, and 0.65 to 1.1 for eight in ten. About a quarter of those were measured as diffusivities, which we multiplied by our own heat capacities. For 19 oxide and nitride films the median was 0.8 too, but that range was 0.5 to 1.6, and it predicted the changes between one laboratory's films no better than assuming none. In–Zn and In–Ga–Zn oxides read 0.45 to 0.75, and no oxide of Hf or Zr could be checked. Other temperatures are nearly unchecked, and the cold values can be much lower still, as Si₃N₄'s was at 100 K.", "numerical_tests": "In tests on three to fourteen oxide cells each, other k-points, a higher cutoff or HSE06 moved the value at 300 K by under 2%. Twice the atoms moved Al₂O₃'s by 2%, and SiO₂'s by −1 ± 8%. VASP's force constants, with our own sum, agreed within 3% in two cells.", "at_300_k_w_per_m_k": 0.778, "its_standard_error_over_the_cells": 0.01, "by_cell_at_300_k_w_per_m_k": {"1": 0.778, "2": 0.803, "3": 0.769, "4": 0.773, "5": 0.808, "6": 0.74}, "thermal_diffusivity_at_300_k_mm2_per_s": 0.374, "by_temperature_w_per_m_k": {"100 K": 0.392, "150 K": 0.541, "200 K": 0.646, "250 K": 0.722, "300 K": 0.778, "400 K": 0.855, "500 K": 0.902, "600 K": 0.931}}, "minimum_thermal_conductivity": {"method": "Cahill and Pohl's formula, for comparison, with the speeds of sound from Voigt's averages of VASP's r²SCAN+rVV10 elastic constants. For those a learned potential proposed how the ions follow a strain.", "known_error": "For about 75 oxides and nitrides, the value at 300 K was a median 1.0 times the measured one, and 0.7 to 1.6 for eight in ten. Such cells' Young's moduli average about a fifth under the measured ones, so the speeds are probably a tenth low.", "longitudinal_and_transverse_speeds_km_per_s": [6.17, 3.39], "at_300_k_w_per_m_k": 1.1, "at_high_temperature_w_per_m_k": 1.3}, "thermodynamics": {"method": "Our harmonic sums over the same r²SCAN+rVV10 modes of our DFT code, at constant volume.", "known_error": "They weren't checked against measurements. They leave out anharmonicity, expansion, the glass transition and the configurational entropy.", "heat_capacity_j_per_g_k": {"100 K": 0.204, "150 K": 0.32, "200 K": 0.414, "250 K": 0.491, "300 K": 0.552, "400 K": 0.642, "500 K": 0.699, "600 K": 0.736}, "vibrational_entropy_at_300_k_j_per_k_and_mole_of_atoms": 15.7, "zero_point_energy_mev_per_atom": 90.1}, "vibrations": {"method": "Our sums over the same harmonic r²SCAN+rVV10 modes and Allen–Feldman diffusivities of our DFT code, with the cells pooled. A participation ratio is 1 where all atoms share a mode's energy equally.", "known_error": "They weren't checked against measurements. In four cells of various glasses, VASP's wavenumbers agreed within about 5 cm⁻¹ (root mean square). So small a cell describes the lowest band poorly, and overstates a localised mode's participation ratio.", "columns": ["per cent of the modes", "their mean diffusivity in mm²/s", "per cent of the conductivity at 300 K", "their mean participation ratio at Γ", "per cent of the infrared intensity at Γ, by the Born charges of every cell"], "by_wavenumber_per_cm": {"0 to 100": [5.6, 0.777, 17.6, 0.22, 0.7], "100 to 200": [15.0, 0.508, 30.0, 0.31, 3.5], "200 to 300": [14.4, 0.369, 19.4, 0.42, 6.7], "300 to 400": [12.7, 0.294, 12.2, 0.4, 6.4], "400 to 500": [11.9, 0.285, 9.6, 0.4, 9.9], "500 to 600": [9.1, 0.255, 5.6, 0.34, 8.8], "600 to 700": [5.1, 0.148, 1.5, 0.22, 4.6], "700 to 800": [5.5, 0.133, 1.1, 0.19, 9.2], "800 to 900": [6.0, 0.135, 1.0, 0.14, 15.1], "900 to 1000": [7.3, 0.195, 1.3, 0.18, 20.8], "1000 to 1100": [5.3, 0.217, 0.8, 0.14, 10.2], "1100 to 1200": [2.0, 0.136, 0.1, 0.06, 3.8], "1200 to 1300": [0.1, 0.036, 0.0, 0.02, 0.2]}}, "dielectric_response": {"method": "Perturbation theory in r²SCAN+rVV10 by our DFT code, on a shifted 2×2×2 mesh, with the ions' part from the harmonic modes at Γ. One soft mode can dominate that part in a cell, so these are medians over every cell.", "known_error": "These weren't themselves checked against measurements. In 356 oxide cells both constants were a median 2% above those of a method in VASP, whose static constant erred by about 25% against measured oxides. That one was 1.6 to 1.8 times too high for five of nine films with much La or Zr, and only 0.4 to 0.6 of the four highest measured constants, those of Nb₂O₅, SrTa₂O₆, LaLuO₃ and a bismuth borate.", "electronic_dielectric_constant": 3.4, "static_dielectric_constant": 10.8, "mean_born_charges_e": {"N": -2.37, "O": -2.03, "Si": 3.17, "Y": 3.69}}, "run_times": ["r²SCAN+rVV10 relaxation, perturbation theory with a field and Allen–Feldman sums in our DFT code, 6 runs (101 atoms): 451 to 553 s each on 16 vCPUs (AMD EPYC)."]}